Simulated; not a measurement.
{"material": "amorphous Al₅₈Si₃₀Hf₁₂ oxide", "family": "amorphous high-κ oxides", "design": {"base": "Al", "second": "Hf", "second_percent": 12, "third": "Si", "third_percent": 30, "fourth": null, "fourth_percent": 0, "nitrogen": 0}, "nominal_atomic_percent": {"Al": 21.4, "Hf": 4.43, "O": 63.1, "Si": 11.07}, "method": "One cell of this glass, which learned potentials quenched from the melt and DFT then relaxed. One cell's values scatter about the glass's. Springs kept the hot anions from pairing. So fast a quench leaves more disorder than a real glass has, and the composition may really crystallise or unmix. VASP then calculated the cells in r²SCAN+rVV10 at one k-point, without spin. A cell counts as relaxed if no force is over 0.15 eV/Å. A learned potential proposes how the ions follow a strain or a field, and directions in which it slides are pinned. That can leave one cell's modulus a fifth too high. The moduli are Voigt's averages, an upper bound. Neighbours are counted within 1.32 times the cation's usual distance to its three nearest anions, and their means are over the cations. The mean bond length averages each kind of bond's median. The formation energy is from the elements' crystals and molecules, whose runs had their own cutoff and k-meshes, with no correction. The electrons' responses are plain r²SCAN's. The spectrum is of independent electrons on a finer mesh, with the empty bands raised by HSE06's shift. Tauc's line is fitted where α is 30,000 to 200,000 per cm, and no gap is given where it ends well below the cells' lowest transitions. The index is at 633 nm, from ε∞ in a finite field, with that spectrum's dispersion.", "check_against_measurements": {"summary": "Against measurements on dense films and bulk glasses of oxides and oxynitrides, this method's mean error, and its root-mean-square error in a change, were: density 1% low and 5% (45 cases); Young's modulus 18% low and 21% (29 cases); index 1% high and 3% (34 cases); dielectric constant κ 3% low and 37% (76 cases); Tauc gap 13% low and 23% (31 cases, and 1 with no value). Over amorphous materials of all sorts, they were 1% high and 2% for 50 bond lengths, and 1% high and 13% for 53 coordination numbers. No formation energy or thermal conductivity was compared.", "properties": {"density": {"bar": "met", "least_change_taken_as_resolved": "12%"}, "Young's modulus": {"bar": "missed, with an error in a change of 21% (23% among films), against a bar of 11% and 64% for predicting no change", "least_change_taken_as_resolved": "26%"}, "refractive index": {"bar": "missed, with an error in a change of 4.1% among films, against a bar of 3.5% and 19% for predicting no change", "least_change_taken_as_resolved": "7%"}, "dielectric constant κ": {"bar": "missed, with an error in a change of 37% (45% among films), against a bar of 15% and 90% for predicting no change", "least_change_taken_as_resolved": "57%"}, "Tauc gap": {"bar": "missed, with an error in a change of 23%, against a bar of 9% and 39% for predicting no change", "least_change_taken_as_resolved": "26%"}, "mean bond length": {"bar": "missed, with an error in a change of 2.7% among films, against a bar of 2% and 22% for predicting no change", "least_change_taken_as_resolved": "4%"}, "mean coordination number": {"bar": "missed, with an error in a change of 13% (15% among films), against a bar of 10% and 69% for predicting no change", "least_change_taken_as_resolved": "17%"}}}, "atoms_in_the_cell": {"Al": 22, "Hf": 4, "O": 63, "Si": 11}, "density_g_per_cm3": 3.916, "youngs_modulus_gpa": 138.752, "mean_coordination": 4.676, "mean_bond_length_angstrom": 1.811, "formation_energy_ev_per_atom": -3.196, "static_dielectric_constant": 10.016, "refractive_index": 1.704, "tauc_gap_ev": 6.24, "bulk_modulus_gpa": 90.821, "shear_modulus_gpa": 55.707, "electronic_dielectric_constant": 2.86, "hse06_gap_between_levels_at_gamma_ev": 6.011, "failures": [], "structure_from_the_learned_potential": {"cubic_cell_side_angstrom": 10.388, "positions_angstrom": {"Al": [[5.867, 10.378, 0.199], [3.975, 7.825, 0.683], [1.345, 3.433, 8.696], [4.0, 5.145, 7.673], [1.729, 6.32, 2.235], [2.146, 3.623, 5.689], [3.345, 0.343, 1.646], [3.548, 0.677, 8.322], [10.205, 7.908, 0.515], [0.427, 9.383, 8.467], [1.568, 6.2, 9.365], [3.704, 8.289, 3.539], [7.955, 8.688, 9.571], [5.793, 1.559, 5.885], [2.297, 3.035, 2.728], [6.681, 4.021, 7.878], [7.703, 1.341, 7.943], [6.958, 6.716, 6.9], [2.937, 8.324, 8.401], [4.281, 5.031, 1.592], [6.009, 9.199, 7.49], [5.001, 4.757, 4.827]], "Hf": [[5.804, 2.591, 2.833], [9.139, 2.314, 3.296], [2.964, 0.499, 5.041], [0.136, 1.19, 0.743]], "O": [[6.975, 7.966, 8.299], [3.262, 7.118, 9.707], [1.862, 0.36, 0.791], [4.839, 1.321, 9.737], [9.24, 5.578, 4.172], [0.216, 6.905, 6.087], [9.462, 1.223, 7.587], [9.749, 0.398, 2.711], [5.049, 4.516, 3.027], [6.921, 2.635, 6.824], [7.359, 6.493, 2.615], [3.03, 7.501, 2.11], [5.444, 8.532, 2.941], [0.635, 2.599, 2.283], [2.489, 2.423, 4.429], [5.01, 3.753, 8.546], [7.338, 1.344, 3.698], [5.96, 0.561, 1.9], [6.901, 8.549, 0.725], [9.747, 8.278, 2.104], [1.061, 6.898, 3.663], [7.217, 10.379, 9.37], [1.207, 0.543, 5.949], [8.407, 4.697, 0.209], [8.105, 7.468, 5.863], [2.461, 4.871, 8.558], [2.866, 2.312, 8.878], [4.167, 6.585, 4.558], [2.09, 10.001, 8.341], [3.316, 8.78, 5.296], [5.637, 7.993, 6.229], [8.61, 2.147, 1.145], [8.965, 7.124, 9.852], [3.734, 2.024, 2.196], [7.68, 9.24, 3.351], [7.976, 5.351, 8.046], [5.69, 5.522, 7.239], [9.862, 9.519, 10.035], [0.372, 2.475, 9.753], [3.403, 6.973, 7.209], [0.965, 6.568, 0.675], [0.12, 5.105, 8.987], [9.565, 9.018, 7.363], [3.813, 3.932, 0.354], [1.164, 7.781, 8.695], [1.08, 4.635, 4.88], [7.715, 3.832, 3.164], [5.299, 0.324, 4.485], [3.042, 9.951, 3.191], [4.297, 9.531, 0.618], [2.57, 4.787, 2.313], [5.351, 2.929, 4.792], [9.874, 9.045, 4.714], [7.551, 2.791, 9.119], [1.091, 2.908, 6.981], [9.736, 2.233, 5.134], [6.262, 3.267, 0.948], [6.702, 0.259, 6.839], [6.67, 5.437, 4.987], [3.642, 4.428, 6.075], [4.437, 9.411, 8.284], [4.072, 1.151, 6.632], [5.214, 6.602, 1.164]], "Si": [[0.307, 6.003, 4.743], [6.386, 7.561, 1.949], [7.735, 3.215, 0.299], [9.519, 8.138, 6.028], [8.979, 5.532, 9.327], [4.149, 7.508, 5.884], [4.225, 2.867, 9.646], [7.714, 5.374, 3.764], [9.314, 9.309, 3.234], [6.434, 10.273, 3.366], [0.096, 1.646, 6.426]]}}, "structure_relaxed_by_dft": {"cubic_cell_side_angstrom": 10.363, "positions_angstrom": {"Al": [[5.838, 10.344, 0.192], [3.986, 7.789, 0.693], [1.326, 3.432, 8.679], [3.991, 5.134, 7.676], [1.707, 6.281, 2.246], [2.17, 3.589, 5.691], [3.301, 0.34, 1.616], [3.542, 0.697, 8.302], [10.337, 7.92, 0.337], [0.377, 9.492, 8.416], [1.579, 6.167, 9.373], [3.676, 8.259, 3.535], [7.949, 8.687, 9.576], [5.794, 1.545, 5.866], [2.285, 3.023, 2.723], [6.667, 4.018, 7.852], [7.693, 1.335, 7.929], [6.943, 6.713, 6.884], [2.92, 8.346, 8.432], [4.278, 5.026, 1.613], [6.0, 9.189, 7.495], [4.98, 4.732, 4.819]], "Hf": [[5.793, 2.558, 2.829], [9.115, 2.307, 3.303], [2.983, 0.493, 5.011], [0.091, 1.179, 0.733]], "O": [[6.994, 7.967, 8.274], [3.267, 7.091, 9.683], [1.82, 0.325, 0.754], [4.809, 1.318, 9.731], [9.227, 5.491, 4.184], [0.207, 6.861, 6.092], [9.479, 1.167, 7.604], [9.717, 0.407, 2.688], [5.049, 4.496, 3.033], [6.921, 2.63, 6.798], [7.363, 6.475, 2.648], [3.021, 7.458, 2.104], [5.43, 8.527, 2.959], [0.625, 2.584, 2.293], [2.506, 2.414, 4.413], [5.002, 3.723, 8.517], [7.33, 1.296, 3.699], [5.947, 0.558, 1.885], [6.866, 8.536, 0.713], [9.838, 8.302, 1.948], [1.041, 6.872, 3.671], [7.176, 0.007, 9.337], [1.209, 0.527, 5.91], [8.377, 4.706, 0.201], [8.066, 7.45, 5.803], [2.451, 4.859, 8.53], [2.848, 2.315, 8.876], [4.142, 6.567, 4.564], [2.079, 9.989, 8.273], [3.288, 8.766, 5.281], [5.596, 7.986, 6.241], [8.569, 2.158, 1.156], [8.964, 7.131, 9.808], [3.704, 2.015, 2.153], [7.679, 9.165, 3.213], [7.96, 5.346, 8.007], [5.663, 5.55, 7.278], [9.754, 9.588, 9.959], [0.352, 2.49, 9.739], [3.322, 6.99, 7.212], [0.965, 6.45, 0.686], [0.12, 5.107, 8.93], [9.586, 8.981, 7.283], [3.792, 3.982, 0.342], [1.083, 7.873, 8.962], [1.106, 4.603, 4.891], [7.664, 3.8, 3.165], [5.282, 0.311, 4.47], [3.024, 9.922, 3.164], [4.268, 9.498, 0.62], [2.576, 4.764, 2.35], [5.335, 2.902, 4.777], [9.85, 8.969, 4.62], [7.54, 2.786, 9.092], [1.106, 2.88, 6.97], [9.689, 2.229, 5.15], [6.218, 3.272, 0.935], [6.705, 0.252, 6.812], [6.647, 5.402, 5.02], [3.651, 4.416, 6.075], [4.43, 9.403, 8.296], [4.075, 1.159, 6.621], [5.227, 6.589, 1.196]], "Si": [[0.312, 5.955, 4.751], [6.412, 7.565, 1.979], [7.701, 3.224, 0.296], [9.494, 8.103, 5.96], [8.958, 5.546, 9.295], [4.107, 7.497, 5.891], [4.213, 2.874, 9.647], [7.689, 5.339, 3.786], [9.329, 9.25, 3.124], [6.417, 10.206, 3.341], [0.11, 1.626, 6.411]]}}, "run_times": ["melt and quench on the learned potential PET-MAD-S 1.6 (with VASP's single points, to correct its pressure), 6 runs (98 to 103 atoms): 6,064 to 7,390 s each on 4 vCPUs (AMD EPYC).", "r²SCAN+rVV10 relaxation in VASP, 6 runs (98 to 103 atoms): 224 to 762 s each on 16 vCPUs (AMD EPYC, Intel Xeon).", "r²SCAN response to a field in VASP, 4 runs (98 to 103 atoms): 603 to 1,647 s each on 16 vCPUs (AMD EPYC, Intel Xeon).", "r²SCAN+rVV10 force constants in VASP, 4 runs (98 to 103 atoms): 425 to 658 s each on 16 vCPUs (AMD EPYC).", "r²SCAN+rVV10 elastic constants in VASP, 6 runs (98 to 103 atoms): 649 to 2,058 s each on 16 vCPUs (AMD EPYC, Intel Xeon).", "HSE06 levels in VASP, 4 runs (98 to 103 atoms): 121 to 218 s each on 16 vCPUs (AMD EPYC, Intel Xeon).", "r²SCAN optical spectrum in VASP, 4 runs (98 to 103 atoms): 368 to 830 s each on 16 vCPUs (AMD EPYC, Intel Xeon).", "r²SCAN response to a field in VASP (again, by damped steps, as the Born charges had missed their sum rule) (98 atoms): 1,940 s on 16 vCPUs (AMD EPYC)."]}